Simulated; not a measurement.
{"formula": "CoNi2", "space_group": "C2/m", "property": "plasma frequency and Fermi velocity", "method": {"name": "r²SCAN", "program": "The DFT code and BoltzTraP2 26.3.1", "known_error": "In our tests on 28 metals, its plasma frequencies missed the measured ones by 13% in the median and were mostly too high, most of all in the magnets Fe and FeSn, at 1.7 and 2.6 times the measured."}, "notes": ["BoltzTraP2 interpolated the bands from 826 irreducible k-points. The sums over the Fermi surface are at 300 K, without spin–orbit coupling. The plasma frequency is Drude's, unscreened. All electrons are taken to have one mean free path λ, which isn't calculated. Correlations that make electrons heavier are left out.", "These are the figures of the magnetic order that is given, and can change much with that order.", "The remaining notes are on the crystal's structure and ground state.", "r²SCAN puts the magnetic metals Cr, Fe and Co too low in energy beside many of their compounds, so one that has been made can seem unstable, most of all where that element is among its competing phases.", "r²SCAN can give a metal moments that are too large, or that the real one lacks, and can choose the wrong order."], "values": {"plasma_frequency_eV": 6.56, "rms_fermi_velocity_1e5_m_per_s": 4.25, "resistivity_times_mean_free_path_1e-16_ohm_m2": 6.76, "lowest_plasma_frequency_eV": 5.99, "highest_plasma_frequency_eV": 7.28, "resistivity_times_mean_free_path_along_best_axis_1e-16_ohm_m2": 5.03, "resistivity_times_mean_free_path_along_worst_axis_1e-16_ohm_m2": 9.19, "spin_polarisation_of_current_percent": 57}, "structure": {"cell": {"a": 8.197, "b": 2.445, "c": 7.018, "beta": 115.68}, "sites": [["Co", "4i", 0.3322, 0, 0.1676], ["Ni", "2a", 0, 0, 0], ["Ni", "2c", 0, 0, 0.5], ["Ni", "4i", 0.334, 0, 0.6672]], "relaxed_in": "r²SCAN", "starting_structure": "a calculated one from the Alexandria database"}, "ground_state": {"method": "r²SCAN", "program": "dft", "energy_above_hull_meV_per_atom": 24, "magnetic_order": "ferromagnetic"}, "notes_on_the_results": {"notes": ["The plasma frequency is 7.28 eV along b, 6.36 at 7° from the normal to the ab plane and 5.99 at 7° from a, with a root mean square of 6.56.", "The resistivity times λ is 5.03 × 10⁻¹⁶ Ω m² along b, 7.34 at 8° from the normal to the ab plane and 9.19 at 8° from a, with a harmonic mean of 6.76.", "The mean plasma frequency is 5.82 eV for the majority spin and 3.03 eV for the minority spin, which add in squares. In these sums the two spins have 0.14 and 0.83 states per eV and atom, with root-mean-square velocities of 10.1 and 2.12 × 10⁵ m/s. With one relaxation time, the current's spin polarisation is 57%, in favour of the majority spin.", "The remaining notes are on the crystal's structure and ground state.", "Another structure of this formula, one from Alexandria in space group Immm, lies 18 meV per atom below the crystal."]}, "run_times": {"this_property": ["r²SCAN single point with band energies, 4 runs (6 atoms, 1,458 k-points, spin-polarised): from 18 s (bands at 320 k-points) to 24 s (bands at 326 k-points) on 16 vCPUs (AMD EPYC), summing to 81 s.", "BoltzTraP2, band interpolation and Boltzmann transport, 2 runs (6 atoms, 16 bands): 50 s (826 irreducible k-points) and 51 s (326 irreducible k-points) on 4 vCPUs (Intel Xeon).", "Together these used 28 vCPU-minutes."]}}